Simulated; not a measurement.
{"material": "amorphous Si₈₇B₁₃ oxynitride with 28% N", "family": "silicate glasses and oxynitrides", "design": {"base": "Si", "second": "B", "second_percent": 13, "third": null, "third_percent": 0, "fourth": null, "fourth_percent": 0, "nitrogen": 28}, "nominal_atomic_percent": {"B": 4.82, "N": 17.62, "O": 45.31, "Si": 32.25}, "method": "One cell of this glass, which learned potentials quenched from the melt and DFT then relaxed. One cell's values scatter about the glass's. Springs kept the hot anions from pairing. So fast a quench leaves more disorder than a real glass has, and the composition may really crystallise or unmix. VASP then calculated the cells in r²SCAN+rVV10 at one k-point, without spin. A cell counts as relaxed if no force is over 0.15 eV/Å. A learned potential proposes how the ions follow a strain or a field, and directions in which it slides are pinned. That can leave one cell's modulus a fifth too high. The moduli are Voigt's averages, an upper bound. Neighbours are counted within 1.32 times the cation's usual distance to its three nearest anions, and their means are over the cations. The mean bond length averages each kind of bond's median. The formation energy is from the elements' crystals and molecules, whose runs had their own cutoff and k-meshes, with no correction. The electrons' responses are plain r²SCAN's. The spectrum is of independent electrons on a finer mesh, with the empty bands raised by HSE06's shift. Tauc's line is fitted where α is 30,000 to 200,000 per cm, and no gap is given where it ends well below the cells' lowest transitions. The index is at 633 nm, from ε∞ in a finite field, with that spectrum's dispersion.", "check_against_measurements": {"summary": "Against measurements on dense films and bulk glasses of oxides and oxynitrides, this method's mean error, and its root-mean-square error in a change, were: density 1% low and 5% (45 cases); Young's modulus 18% low and 21% (29 cases); index 1% high and 3% (34 cases); dielectric constant κ 3% low and 37% (76 cases); Tauc gap 13% low and 23% (31 cases, and 1 with no value). Over amorphous materials of all sorts, they were 1% high and 2% for 50 bond lengths, and 1% high and 13% for 53 coordination numbers. No formation energy or thermal conductivity was compared.", "properties": {"density": {"bar": "met", "least_change_taken_as_resolved": "12%"}, "Young's modulus": {"bar": "missed, with an error in a change of 21% (23% among films), against a bar of 11% and 64% for predicting no change", "least_change_taken_as_resolved": "26%"}, "refractive index": {"bar": "missed, with an error in a change of 4.1% among films, against a bar of 3.5% and 19% for predicting no change", "least_change_taken_as_resolved": "7%"}, "dielectric constant κ": {"bar": "missed, with an error in a change of 37% (45% among films), against a bar of 15% and 90% for predicting no change", "least_change_taken_as_resolved": "57%"}, "Tauc gap": {"bar": "missed, with an error in a change of 23%, against a bar of 9% and 39% for predicting no change", "least_change_taken_as_resolved": "26%"}, "mean bond length": {"bar": "missed, with an error in a change of 2.7% among films, against a bar of 2% and 22% for predicting no change", "least_change_taken_as_resolved": "4%"}, "mean coordination number": {"bar": "missed, with an error in a change of 13% (15% among films), against a bar of 10% and 69% for predicting no change", "least_change_taken_as_resolved": "17%"}}}, "caution": "Some of these results are doubtful; see the notes after them.", "atoms_in_the_cell": {"B": 4, "N": 18, "O": 45, "Si": 33}, "density_g_per_cm3": 2.527, "youngs_modulus_gpa": 115.502, "mean_coordination": 3.892, "mean_bond_length_angstrom": 1.648, "formation_energy_ev_per_atom": -2.285, "bulk_modulus_gpa": 78.347, "shear_modulus_gpa": 46.043, "failures": [], "structure_from_the_learned_potential": {"cubic_cell_side_angstrom": 10.869, "positions_angstrom": {"B": [[4.666, 1.246, 10.077], [3.224, 8.646, 0.1], [1.734, 9.629, 2.027], [3.83, 9.845, 3.588]], "N": [[10.141, 0.703, 4.367], [8.835, 9.404, 2.755], [0.51, 5.114, 7.027], [0.276, 2.473, 2.248], [4.292, 0.243, 2.969], [6.325, 2.551, 2.553], [5.305, 2.152, 10.717], [9.238, 6.415, 8.203], [0.41, 10.308, 2.082], [7.287, 7.932, 9.949], [10.769, 5.365, 1.894], [5.053, 6.658, 5.66], [0.516, 6.361, 9.783], [2.542, 9.281, 3.233], [10.608, 3.81, 9.297], [8.932, 4.057, 6.71], [10.382, 7.731, 1.285], [6.854, 10.66, 3.599]], "O": [[6.423, 8.488, 1.649], [9.023, 6.653, 3.544], [5.381, 4.545, 1.441], [8.888, 5.843, 10.738], [4.58, 9.243, 4.58], [6.428, 8.772, 6.55], [2.481, 4.289, 8.58], [10.666, 1.606, 10.607], [6.895, 5.301, 3.539], [3.056, 4.805, 6.033], [4.544, 8.968, 0.108], [6.628, 2.848, 7.079], [0.468, 7.598, 3.815], [2.852, 7.682, 10.115], [1.674, 8.687, 5.792], [9.346, 9.75, 10.76], [8.502, 2.903, 0.491], [1.807, 3.265, 10.86], [2.43, 6.744, 7.814], [8.436, 10.066, 5.443], [8.458, 2.293, 8.929], [8.828, 3.646, 2.936], [8.647, 1.059, 2.425], [8.848, 1.38, 6.599], [1.05, 8.801, 8.414], [1.825, 1.839, 8.598], [5.484, 1.784, 4.937], [6.825, 7.951, 4.087], [4.158, 1.871, 7.192], [8.289, 9.846, 8.165], [10.773, 4.319, 4.421], [3.96, 0.451, 9.355], [6.778, 10.242, 10.45], [2.689, 10.548, 7.263], [2.781, 6.7, 4.239], [4.452, 4.579, 3.961], [3.764, 2.699, 2.173], [2.229, 1.038, 1.09], [7.065, 5.476, 8.48], [6.356, 0.328, 6.973], [7.824, 6.319, 5.858], [0.246, 2.464, 6.215], [2.245, 9.266, 0.817], [0.16, 10.701, 6.82], [1.908, 1.134, 3.672]], "Si": [[9.929, 9.378, 1.419], [10.559, 3.996, 6.015], [3.89, 5.75, 4.987], [7.459, 10.015, 6.738], [8.022, 6.458, 9.468], [8.653, 10.806, 3.835], [5.728, 4.372, 3.039], [5.095, 2.944, 1.247], [0.367, 0.912, 3.11], [10.414, 6.85, 2.76], [10.441, 3.948, 2.841], [2.194, 5.24, 7.293], [8.129, 2.506, 2.033], [7.648, 6.484, 4.292], [7.175, 9.137, 2.9], [3.033, 1.293, 2.504], [3.09, 1.009, 8.038], [1.003, 2.088, 0.759], [10.332, 1.037, 6.015], [8.159, 5.53, 7.205], [5.532, 8.154, 5.364], [1.356, 9.64, 7.05], [5.629, 1.691, 6.544], [10.421, 6.27, 0.379], [1.437, 3.289, 9.283], [8.089, 9.51, 9.735], [1.664, 7.436, 9.071], [10.569, 5.414, 8.554], [6.137, 8.809, 0.082], [1.92, 8.056, 4.319], [9.518, 2.682, 10.082], [5.746, 1.026, 3.527], [8.213, 2.647, 7.364]]}}, "structure_relaxed_by_dft": {"cubic_cell_side_angstrom": 10.847, "positions_angstrom": {"B": [[4.686, 1.248, 10.042], [3.22, 8.633, 0.105], [1.726, 9.605, 2.028], [3.82, 9.816, 3.587]], "N": [[10.123, 0.689, 4.367], [8.814, 9.381, 2.738], [0.515, 5.106, 7.011], [0.278, 2.468, 2.247], [4.28, 0.234, 2.958], [6.311, 2.549, 2.535], [5.33, 2.178, 10.649], [9.221, 6.419, 8.185], [0.408, 10.289, 2.088], [7.269, 7.93, 9.925], [10.744, 5.351, 1.893], [5.087, 6.607, 5.625], [0.522, 6.343, 9.766], [2.534, 9.253, 3.235], [10.58, 3.799, 9.274], [8.915, 4.05, 6.706], [10.378, 7.718, 1.281], [6.833, 10.636, 3.582]], "O": [[6.396, 8.459, 1.644], [8.984, 6.641, 3.512], [5.376, 4.546, 1.412], [8.871, 5.837, 10.719], [4.566, 9.222, 4.596], [6.414, 8.741, 6.549], [2.475, 4.273, 8.564], [10.636, 1.595, 10.585], [6.871, 5.286, 3.527], [3.066, 4.781, 6.02], [4.532, 8.99, 0.105], [6.599, 2.856, 7.062], [0.458, 7.567, 3.825], [2.866, 7.645, 10.114], [1.655, 8.659, 5.798], [9.341, 9.734, 10.729], [8.492, 2.91, 0.502], [1.795, 3.262, 10.844], [2.442, 6.725, 7.798], [8.407, 10.046, 5.43], [8.418, 2.29, 8.92], [8.809, 3.632, 2.956], [8.637, 1.059, 2.432], [8.814, 1.376, 6.585], [1.062, 8.779, 8.423], [1.815, 1.819, 8.596], [5.478, 1.803, 4.912], [6.806, 7.939, 4.079], [4.131, 1.872, 7.166], [8.267, 9.848, 8.148], [10.757, 4.317, 4.418], [3.969, 0.447, 9.331], [6.774, 10.242, 10.442], [2.682, 10.521, 7.246], [2.782, 6.688, 4.245], [4.424, 4.561, 3.922], [3.761, 2.688, 2.135], [2.222, 1.025, 1.079], [7.05, 5.465, 8.469], [6.321, 0.33, 6.945], [7.834, 6.315, 5.839], [0.242, 2.453, 6.211], [2.237, 9.245, 0.82], [0.144, 10.67, 6.831], [1.913, 1.139, 3.669]], "Si": [[9.917, 9.363, 1.414], [10.541, 3.989, 6.009], [3.893, 5.723, 4.971], [7.432, 9.998, 6.724], [8.006, 6.454, 9.45], [8.636, 10.775, 3.829], [5.71, 4.359, 3.014], [5.088, 2.945, 1.206], [0.369, 0.909, 3.111], [10.386, 6.835, 2.754], [10.422, 3.938, 2.843], [2.2, 5.222, 7.273], [8.108, 2.502, 2.037], [7.619, 6.471, 4.279], [7.155, 9.118, 2.885], [3.03, 1.288, 2.489], [3.082, 1.002, 8.026], [0.995, 2.076, 0.757], [10.302, 1.027, 6.013], [8.144, 5.526, 7.19], [5.519, 8.126, 5.358], [1.346, 9.614, 7.053], [5.604, 1.701, 6.519], [10.41, 6.259, 0.38], [1.427, 3.276, 9.264], [8.079, 9.506, 9.716], [1.681, 7.406, 9.065], [10.546, 5.406, 8.535], [6.12, 8.803, 0.078], [1.91, 8.04, 4.321], [9.493, 2.678, 10.061], [5.729, 1.023, 3.51], [8.184, 2.645, 7.354]]}}, "notes_on_the_results": {"known_limit": "Over the 6 cells of amorphous Si₈₇B₁₃ oxynitride with 28% N, 3 of the 28 B atoms have only two neighbours. The learned potential's fast quench often leaves such atoms, so boron's coordination here, and the properties that depend on it, needn't be a real glass's."}, "run_times": ["melt and quench on the learned potential PET-MAD-S 1.6 (with VASP's single points, to correct its pressure), 6 runs (97 to 100 atoms): 3,587 to 6,885 s each on 4 vCPUs (AMD EPYC).", "r²SCAN+rVV10 relaxation in VASP, 6 runs (97 to 100 atoms): 140 to 792 s each on 16 vCPUs (AMD EPYC, Intel Xeon).", "r²SCAN response to a field in VASP, 4 runs (97 to 100 atoms): 593 to 1,117 s each on 16 vCPUs (AMD EPYC, Intel Xeon).", "r²SCAN response to a field in VASP (again, by damped steps, as the Born charges had missed their sum rule), 2 runs (97 atoms): 839 to 983 s each on 16 vCPUs (AMD EPYC, Intel Xeon).", "r²SCAN+rVV10 force constants in VASP, 4 runs (97 to 100 atoms): 400 to 766 s each on 16 vCPUs (AMD EPYC).", "r²SCAN+rVV10 elastic constants in VASP, 6 runs (97 to 100 atoms): 524 to 1,467 s each on 16 vCPUs (AMD EPYC, Intel Xeon).", "HSE06 levels in VASP, 4 runs (97 to 100 atoms): 55 to 222 s each on 16 vCPUs (AMD EPYC, Intel Xeon).", "r²SCAN optical spectrum in VASP, 4 runs (97 to 100 atoms): 308 to 654 s each on 16 vCPUs (AMD EPYC, Intel Xeon)."]}